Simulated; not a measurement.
{"material": "amorphous SiO₂/largely crystalline HfO₂ with an oxide layer of 75% Y and 25% Tl", "family": "dipole layers between amorphous silica and largely crystalline hafnia", "design": {"dopant": "Tl", "codopant": "Y", "share": 75}, "added_cations_1e14_per_cm2": {"Tl": 1.81, "Y": 5.44}, "method": "Learned potentials made this structure. NEP89 quenched the two films, and PET-MAD relaxed them, and then, with every mass set to 25 u, melted the middle of the stack at 5000 K, held it at 3200 K for 4.5 ps, cooled it to 1400 K in 9 ps and then to 100 K, and relaxed it. r²SCAN at 500 eV (PAW, Γ point, dipole correction) then relaxed it for up to 12 steps, towards 0.12 eV/Å. Atoms tagged 0 stayed where the potentials put them, and those tagged 2 moved as one body. The undoped stacks' and crystalline oxides' values were calculated beforehand in the DFT code, with the same PAW files. A threshold shift is the vacuum step of a blank, which is the same stack with a layer of HfO₂, less this stack's.", "check_against_measurements": "This method missed its check: for six elements, differences between mean shifts were 0.32 V off, where 0.25 was allowed and predicting no change gives 0.44. That supports a large change's direction, and not its size. The other quantities are unchecked. No measured shift was compared for Tl. Measured with Y alone, in other stacks: −0.14 V for 0.1 nm of its oxide, and −0.22 V for 0.7 nm (Zheng et al., IEEE Transactions on Electron Devices, 2022).", "limits": "There is no silicon channel, gate metal or fixed charge, and the layer was put at the interface by hand. The potentials have no explicit long-range electrostatics. PET-MAD's energies favour large dipoles more than r²SCAN's do, so it probably exaggerates differences between layers. The slab's free faces can set its gap. The melt's height is fixed by an assumed volume for each oxide, which the added thickness mostly repeats.", "note": "This is one small glass. Its step scatters from glass to glass by 0.6 to 1.2 V, depending on the layer, so only the mean of many is a prediction. A state's shares are as the DFT code divides it among the atoms, and another division would give other shares.", "zero_of_the_shifts": "The blank only adds HfO₂ to HfO₂, which should shift nothing, yet its vacuum step lies 0.26 ± 0.05 V from that of the stack with no layer, for an unknown cause. So the zero of these shifts is unsure by about that much, and those from the blank were mostly more negative than the measured ones.", "threshold_shift_of_all_cells_V": {"mean": -0.614, "standard_error": 0.071, "cells": 126, "mean_from_the_stack_with_no_layer": -0.345}, "r2SCAN": {"vacuum_step_hafnia_less_silica_eV": -1.224, "slab_gap_eV": 4.131, "highest_filled_state_shares": {"Si": 0.0, "O": 0.65, "Hf": 0.03, "Y": 0.02, "Tl": 0.3}, "lowest_empty_state_shares": {"Si": 0.0, "O": 0.4, "Hf": 0.25, "Y": 0.05, "Tl": 0.29}, "threshold_shift_V": -0.377, "largest_force_left_eV_per_angstrom": 0.116, "dopants": {"Tl": {"effective_coordination_number": 2.68, "oxygen_bond_angstrom": 2.549, "share_of_its_oxygens_on_Si": 0.17, "share_of_its_oxygens_on_Hf": 0.83}, "Y": {"effective_coordination_number": 5.37, "oxygen_bond_angstrom": 2.265, "share_of_its_oxygens_on_Si": 0.28, "share_of_its_oxygens_on_Hf": 0.68}}, "Si_O_Si_bridges": 45, "oxygens_on_one_Si": 6, "O_O_bonds": 0}, "structure_from_the_learned_potentials": {"cell_angstrom": [10.5, 10.5, 29.0], "elements": "Si Si Si Si O Si O O O O O O O O Si O Si O O O O Si Si O Si O Si Si O Si O Si O O Si O O Si Si O Si O O O Si O Si O O O O O O O O Si O O O Si O O O O O O Si O O O Si O O O O Hf Hf Hf O O Hf O Hf O Hf O O Hf O O Hf Hf O O Hf Hf O O Hf Hf O O O O Hf O O Hf O Hf O O Hf O O O O O O O Hf O O O O Hf Hf O O O O O Hf Hf O O O O O O O O Hf Hf Y O Tl Y O O O Tl Y Y O Y O O O Y O O", "tags": "101101010100101010011001100100000010100100011100110111110010110101011110122222222111122111122121111111221112212121212212111211212211122212122222111111111111111111", "positions_angstrom": [[5.94, 10.199, 13.006], [0.029, 0.477, 6.22], [4.399, 1.141, 10.955], [1.495, 1.169, 9.931], [0.359, 4.674, 5.581], [8.55, 2.817, 11.421], [9.82, 3.483, 7.603], [9.199, 1.334, 11.506], [0.684, 6.24, 7.791], [7.176, 0.096, 12.051], [0.181, 1.954, 5.569], [3.672, 9.9, 7.873], [10.096, 7.555, 9.984], [10.15, 7.222, 5.592], [4.612, 3.859, 9.509], [7.643, 7.976, 5.67], [10.292, 6.18, 9.14], [6.54, 6.491, 7.468], [8.519, 3.264, 5.3], [4.98, 10.436, 10.045], [1.074, 7.758, 12.057], [5.299, 6.483, 8.48], [2.772, 0.63, 7.271], [4.467, 4.464, 12.754], [8.553, 10.359, 11.311], [7.267, 3.893, 7.523], [9.726, 9.904, 8.741], [3.255, 4.884, 11.814], [4.418, 3.445, 7.972], [9.18, 8.419, 6.097], [9.658, 9.838, 5.421], [4.358, 3.107, 6.401], [4.987, 6.878, 5.389], [2.139, 1.494, 8.499], [0.681, 3.943, 11.179], [1.559, 10.446, 6.429], [3.14, 8.529, 13.356], [0.732, 6.16, 6.161], [6.57, 6.749, 5.88], [5.126, 7.951, 9.145], [3.713, 6.039, 6.052], [9.44, 8.628, 7.716], [3.912, 6.239, 7.656], [5.036, 2.529, 10.363], [4.148, 9.228, 9.352], [3.392, 6.522, 11.811], [8.556, 4.02, 8.478], [9.779, 0.637, 7.665], [4.858, 0.918, 12.514], [9.79, 3.764, 12.028], [2.232, 6.563, 5.659], [0.795, 2.534, 10.413], [5.526, 5.234, 9.525], [9.406, 9.169, 12.001], [8.325, 3.206, 9.856], [10.018, 7.686, 11.635], [7.074, 5.351, 5.23], [8.817, 5.601, 8.8], [7.38, 3.25, 12.418], [9.993, 3.36, 5.992], [0.549, 5.139, 10.125], [2.766, 1.028, 10.952], [3.708, 4.437, 5.704], [0.54, 10.333, 9.718], [3.584, 1.677, 6.312], [1.791, 4.335, 12.299], [7.146, 3.866, 5.898], [3.266, 4.342, 10.274], [3.029, 8.75, 10.476], [8.45, 10.008, 9.728], [2.65, 8.011, 11.911], [5.812, 2.971, 5.668], [7.82, 3.075, 15.237], [0.71, 6.66, 23.718], [7.713, 6.66, 23.71], [4.213, 0.041, 22.24], [5.962, 2.706, 23.34], [7.712, 0.043, 22.242], [5.962, 4.176, 21.948], [9.464, 6.705, 21.755], [9.461, 2.705, 23.347], [4.658, 2.766, 19.405], [2.866, 4.686, 16.103], [8.954, 5.454, 17.786], [9.345, 6.373, 19.541], [5.963, 6.704, 21.755], [9.463, 4.176, 21.956], [5.958, 4.446, 19.273], [3.995, 8.046, 19.981], [4.284, 5.35, 20.194], [6.15, 9.66, 16.342], [7.713, 5.291, 22.237], [7.708, 3.853, 23.768], [0.776, 5.787, 20.061], [0.713, 5.293, 22.243], [10.336, 6.516, 16.509], [0.931, 4.976, 15.871], [7.611, 5.332, 20.185], [2.782, 2.021, 19.713], [3.578, 9.511, 18.542], [3.559, 6.233, 15.163], [7.366, 2.781, 19.338], [2.459, 1.456, 21.758], [2.461, 9.429, 21.956], [9.813, 1.942, 19.754], [0.287, 0.24, 20.006], [2.525, 0.776, 18.25], [0.71, 0.043, 22.243], [5.964, 1.453, 21.757], [6.028, 7.743, 19.844], [2.458, 6.707, 21.759], [5.716, 9.461, 18.596], [4.212, 5.292, 22.239], [7.781, 0.247, 20.111], [4.214, 6.658, 23.713], [0.674, 8.097, 15.619], [9.461, 9.428, 21.951], [4.213, 3.851, 23.766], [4.175, 0.344, 20.151], [5.963, 9.425, 21.951], [6.078, 1.103, 19.46], [4.027, 9.776, 16.572], [5.925, 6.443, 18.429], [0.712, 1.411, 23.718], [9.297, 1.504, 17.877], [7.706, 2.62, 17.134], [2.462, 2.705, 23.343], [6.499, 5.293, 14.357], [7.711, 9.102, 23.768], [0.709, 9.103, 23.769], [10.242, 7.677, 18.28], [0.99, 2.916, 19.668], [2.678, 6.432, 19.446], [2.461, 7.956, 23.344], [4.213, 9.1, 23.767], [0.712, 3.853, 23.77], [8.036, 7.997, 19.729], [7.712, 1.41, 23.717], [3.892, 3.114, 15.418], [4.211, 1.409, 23.712], [2.462, 4.178, 21.954], [9.462, 1.456, 21.761], [5.962, 7.954, 23.34], [9.461, 7.954, 23.341], [5.77, 3.156, 14.06], [9.196, 6.528, 12.336], [9.62, 9.84, 14.83], [6.972, 6.143, 16.447], [2.939, 5.05, 18.005], [2.547, 7.866, 17.927], [6.389, 1.16, 17.378], [2.482, 1.18, 15.635], [9.158, 9.562, 18.639], [2.781, 8.221, 15.55], [6.336, 4.154, 17.326], [5.076, 6.802, 13.592], [8.834, 6.399, 15.285], [6.188, 0.161, 14.557], [5.704, 8.659, 12.752], [8.598, 4.94, 13.683], [8.026, 9.216, 16.807], [5.776, 7.843, 15.591]]}, "structure_after_r2SCAN": {"cell_angstrom": [10.5, 10.5, 29.0], "elements": "Si Si Si Si O Si O O O O O O O O Si O Si O O O O Si Si O Si O Si Si O Si O Si O O Si O O Si Si O Si O O O Si O Si O O O O O O O O Si O O O Si O O O O O O Si O O O Si O O O O Hf Hf Hf O O Hf O Hf O Hf O O Hf O O Hf Hf O O Hf Hf O O Hf Hf O O O O Hf O O Hf O Hf O O Hf O O O O O O O Hf O O O O Hf Hf O O O O O Hf Hf O O O O O O O O Hf Hf Y O Tl Y O O O Tl Y Y O Y O O O Y O O", "tags": "101101010100101010011001100100000010100100011100110111110010110101011110122222222111122111122121111111221112212121212212111211212211122212122222111111111111111111", "positions_angstrom": [[5.918, 10.289, 12.918], [0.029, 0.477, 6.22], [4.328, 1.167, 10.942], [1.458, 1.191, 9.919], [0.359, 4.674, 5.581], [8.531, 2.827, 11.408], [9.82, 3.483, 7.603], [9.194, 1.345, 11.511], [0.684, 6.24, 7.791], [7.082, 0.217, 11.89], [0.181, 1.954, 5.569], [3.672, 9.9, 7.873], [10.082, 7.61, 9.932], [10.15, 7.222, 5.592], [4.585, 3.883, 9.498], [7.643, 7.976, 5.67], [10.282, 6.204, 9.134], [6.54, 6.491, 7.468], [8.519, 3.264, 5.3], [4.915, 10.454, 10.051], [1.001, 7.861, 12.027], [5.299, 6.483, 8.48], [2.772, 0.63, 7.271], [4.462, 4.545, 12.63], [8.494, 10.404, 11.256], [7.267, 3.893, 7.523], [9.726, 9.904, 8.741], [3.212, 4.936, 11.737], [4.418, 3.445, 7.972], [9.18, 8.419, 6.097], [9.658, 9.838, 5.421], [4.358, 3.107, 6.401], [4.987, 6.878, 5.389], [2.139, 1.494, 8.499], [0.652, 3.96, 11.162], [1.559, 10.446, 6.429], [3.133, 8.641, 13.21], [0.732, 6.16, 6.161], [6.57, 6.749, 5.88], [5.125, 7.958, 9.143], [3.713, 6.039, 6.052], [9.44, 8.628, 7.716], [3.912, 6.239, 7.656], [4.967, 2.552, 10.362], [4.134, 9.229, 9.332], [3.287, 6.57, 11.738], [8.556, 4.02, 8.478], [9.779, 0.637, 7.665], [4.783, 0.97, 12.5], [9.772, 3.768, 12.018], [2.232, 6.563, 5.659], [0.761, 2.571, 10.361], [5.527, 5.237, 9.525], [9.28, 9.183, 11.969], [8.327, 3.187, 9.836], [9.954, 7.731, 11.582], [7.074, 5.351, 5.23], [8.817, 5.601, 8.8], [7.336, 3.29, 12.352], [9.993, 3.36, 5.992], [0.532, 5.189, 10.147], [2.699, 1.05, 10.969], [3.708, 4.437, 5.704], [0.518, 10.346, 9.724], [3.584, 1.677, 6.312], [1.786, 4.329, 12.265], [7.146, 3.866, 5.898], [3.218, 4.399, 10.196], [2.951, 8.759, 10.374], [8.422, 10.048, 9.679], [2.574, 8.067, 11.823], [5.812, 2.971, 5.668], [7.818, 3.22, 15.093], [0.632, 6.81, 23.497], [7.636, 6.809, 23.49], [4.135, 0.191, 22.02], [5.884, 2.855, 23.12], [7.635, 0.192, 22.021], [5.885, 4.326, 21.727], [9.387, 6.854, 21.534], [9.384, 2.855, 23.127], [4.589, 2.907, 19.185], [2.734, 4.795, 15.887], [8.899, 5.578, 17.584], [9.269, 6.524, 19.335], [5.886, 6.853, 21.534], [9.386, 4.326, 21.736], [5.873, 4.592, 19.075], [3.918, 8.2, 19.769], [4.19, 5.494, 19.972], [6.097, 9.777, 16.196], [7.635, 5.44, 22.017], [7.631, 4.003, 23.547], [0.698, 5.935, 19.852], [0.635, 5.442, 22.023], [10.259, 6.675, 16.306], [0.809, 5.12, 15.612], [7.538, 5.476, 19.967], [2.709, 2.166, 19.494], [3.5, 9.672, 18.332], [3.476, 6.332, 14.989], [7.294, 2.93, 19.146], [2.382, 1.606, 21.537], [2.384, 9.579, 21.736], [9.749, 2.077, 19.548], [0.217, 0.377, 19.806], [2.43, 0.912, 18.046], [0.633, 0.193, 22.023], [5.887, 1.603, 21.537], [5.948, 7.9, 19.651], [2.381, 6.857, 21.539], [5.648, 9.618, 18.404], [4.135, 5.441, 22.018], [7.709, 0.4, 19.897], [4.136, 6.808, 23.493], [0.629, 8.238, 15.417], [9.384, 9.577, 21.731], [4.136, 4.0, 23.545], [4.093, 0.494, 19.934], [5.886, 9.575, 21.73], [6.001, 1.252, 19.257], [3.971, 9.936, 16.374], [5.837, 6.592, 18.245], [0.634, 1.56, 23.498], [9.234, 1.625, 17.679], [7.658, 2.771, 16.981], [2.385, 2.854, 23.123], [6.449, 5.392, 14.243], [7.633, 9.251, 23.548], [0.632, 9.252, 23.548], [10.167, 7.825, 18.082], [0.917, 3.055, 19.462], [2.592, 6.589, 19.238], [2.384, 8.105, 23.124], [4.135, 9.25, 23.547], [0.635, 4.003, 23.55], [7.954, 8.14, 19.526], [7.635, 1.56, 23.496], [3.78, 3.222, 15.234], [4.134, 1.558, 23.492], [2.385, 4.327, 21.734], [9.384, 1.606, 21.54], [5.885, 8.103, 23.12], [9.384, 8.104, 23.12], [5.722, 3.266, 13.971], [9.159, 6.531, 12.22], [9.581, 10.02, 14.704], [6.906, 6.293, 16.291], [2.811, 5.206, 17.776], [2.465, 8.029, 17.725], [6.334, 1.31, 17.18], [2.406, 1.292, 15.394], [9.085, 9.702, 18.458], [2.738, 8.35, 15.384], [6.256, 4.292, 17.132], [5.039, 6.895, 13.47], [8.747, 6.586, 15.11], [6.229, 0.28, 14.441], [5.719, 8.744, 12.67], [8.555, 4.999, 13.624], [7.966, 9.309, 16.627], [5.67, 7.963, 15.455]]}, "run_times": ["melt and quench of 2 cells with the learned potential PET-MAD, 64 runs (162 atoms): 1,993 to 5,493 s each on 4 vCPUs (AMD EPYC, Intel Xeon).", "r²SCAN relaxation, 126 runs (162 atoms): 98 to 1,571 s each on 16 vCPUs (AMD EPYC, Intel Xeon).", "HSE06 single point, 3 runs (162 atoms): 834 to 1,563 s each on 16 vCPUs (Intel Xeon)."]}